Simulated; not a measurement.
{"formula": "LiLaTh2N4", "space_group": "Cmcm", "property": "orbital make-up of the electronic states", "method": {"name": "r²SCAN, with Löwdin's projections of the states", "program": "our DFT code", "known_error": "In our tests on 61 crystals, our DFT code and VASP agreed within 0.05 eV on a centre and 1 point on a share nine times in ten, but another choice of orbitals often changes a share by 10 to 60% of itself, and typically moves a centre by 0.1 eV, or by 0.3 for an early metal's d and 0.7 for a metal's p."}, "notes": ["Our DFT code projects the states on free atoms' orbitals, made orthogonal by Löwdin's method, and our own script averages over energy, so counts and shares are approximate.", "A shell's centre is the mean energy of the middle 80% of its filled states, over all its element's atoms, and its marks are the means around their 10% and 90% points. Its count includes its share of the bonds, so a formally empty shell has one too.", "What a shell has below the lowest energy that is counted, as in the 2s bands of N, O and F, is left out, so its count can be short.", "Energies are from the valence-band top, and states are counted down to −12 eV. A shell may have gaps between its marks, so its centre is a mean and needn't be a level. Weight in a distant band can pull a mark far out, and the centre too.", "The shares of the highest filled and the lowest empty state are means over any states that are degenerate with them. Those within 0.3 eV can differ, since a flatter band nearby can outweigh that state.", "In reality the 5f states of Th are much changed by spin–orbit coupling and by correlation, which are left out, so their figures are only a rough guide.", "The rest of the states lies in shells that aren't named, such as most elements' outer s, or in no orbital, as between the atoms. Most metals' empty p shells aren't projected on, so their neighbours' counts and shares take in part of that weight.", "The d shells of La and Th are wide enough to take in part of the neighbours' states, so their weight in the filled states can be too high.", "The f shell of La is empty in the free atom, so its count is mixed in from other states, and its weight in the filled states depends much on the projection.", "The f shell of Th is empty in the free atom, so its count is mixed in from other states, and its weight in the filled states depends much on the projection.", "These states are calculated without spin–orbit coupling, which would split Th 5f and Th 6d.", "The remaining notes are on the crystal's structure and ground state.", "With spin–orbit coupling a gap in r²SCAN is usually too narrow, so it needn't be nearer the real one than the gap without."], "structure": {"cell": {"a": 3.655, "b": 11.86, "c": 11.883}, "sites": [["Li", "4c", 0, 0.167, 0.25], ["La", "4c", 0, 0.9, 0.25], ["Th", "8f", 0, 0.3679, 0.5598], ["N", "4a", 0, 0, 0], ["N", "4c", 0, 0.5471, 0.25], ["N", "8f", 0, 0.2602, 0.1132]], "relaxed_in": "r²SCAN", "starting_structure": "a calculated one from the Alexandria database"}, "values": {"filled_shells": {"La 5d": {"electrons_per_atom": 1.5, "centre_eV": -1.98, "lower_mark_eV": -5.4, "upper_mark_eV": -0.9}, "La 4f": {"electrons_per_atom": 0.2, "centre_eV": -1.46, "lower_mark_eV": -3.5, "upper_mark_eV": -0.5}, "Th 6d": {"electrons_per_atom": 1.8, "centre_eV": -2.35, "lower_mark_eV": -5.6, "upper_mark_eV": -1.1}, "Th 5f": {"electrons_per_atom": 0.7, "centre_eV": -1.44, "lower_mark_eV": -5.4, "upper_mark_eV": -0.5}, "N 2p": {"electrons_per_atom": 4.0, "centre_eV": -1.73, "lower_mark_eV": -3.0, "upper_mark_eV": -0.6}}, "shares_within_0.3_eV_of_the_valence_band_top_percent": {"N 2p": 76, "Th 5f": 6, "Th 6d": 3, "La 5d": 3, "La 4f": 1, "the rest": 11}, "shares_within_0.3_eV_of_the_conduction_band_bottom_percent": {"Th 6d": 48, "La 5d": 29, "N 2p": 11, "Th 5f": 6, "La 4f": 4, "the rest": 2}, "shares_of_the_highest_filled_state_percent": {"N 2p": 83, "Th 5f": 2, "La 4f": 1, "Th 6d": 1, "the rest": 13}, "shares_of_the_lowest_empty_state_percent": {"Th 6d": 50, "La 5d": 30, "N 2p": 12, "La 4f": 3, "Th 5f": 3, "the rest": 2}}, "ground_state": {"method": "r²SCAN", "program": "our DFT code", "energy_above_hull_meV_per_atom": 3, "magnetic_order": "none"}, "notes_on_the_results": {"notes": ["r²SCAN puts the empty f levels of La and Th too low, so their share of the lowest empty states can be too high.", "The remaining notes are on the crystal's structure and ground state.", "At its size, the gap in r²SCAN is typically 20 to 40% too narrow, by our tests, and can be under half the real one."]}, "run_times": {"this_property": ["Our DFT code, r²SCAN single point with density of states (16 atoms, 243 k-points, 1,280-point k-mesh for the density of states): 70 s on 16 vCPUs (Intel Xeon)."]}}